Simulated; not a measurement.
{"formula": "Ti4Ni2O", "space_group": "Fd-3m", "property": "relaxed structure and ground state", "method": {"name": "RPBE", "program": "dft", "in_general": "The crystal is relaxed with density functional theory in a plane-wave PAW code, using RPBE, a GGA functional, with spin. DFT starts from a learned potential's guess (PET-MAD or PET-OMat) where that lies near the starting structure, and from the starting structure too where the guess goes far. A few collinear magnetic orders are tried wherever a moment survives, and the relaxation keeps the starting symmetry unless such an order lowers it. All this is at 0 K, for perfectly ordered crystals, without zero-point energy, spin–orbit coupling, a Hubbard U or long-range dispersion forces."}, "structure": {"origin_choice": 2, "cell": {"a": 11.427}, "sites": [["Ti", "16c", 0, 0, 0], ["Ti", "48f", 0.4425, 0.125, 0.125], ["Ni", "32e", 0.2116, 0.2116, 0.2116], ["O", "16d", 0.5, 0.5, 0.5]], "relaxed_in": "RPBE", "starting_structure": "a measured one from the Crystallography Open Database", "before_relaxation": {"space_group": "Fd-3m", "origin_choice": 2, "cell": {"a": 11.328}, "sites": [["Ti", "16c", 0, 0, 0], ["Ti", "48f", 0.437, 0.125, 0.125], ["Ni", "32e", 0.209, 0.209, 0.209], ["O", "16d", 0.5, 0.5, 0.5]]}}, "values": {"volume_Å3_per_atom": 13.32, "density_g_per_cm3": 5.78, "formation_energy_eV_per_atom": -0.999, "band_gap_eV": 0.0, "magnetic_order": "antiferromagnetic", "net_spin_moment_μB_per_formula_unit": 0.0, "largest_atomic_spin_moment_μB": 0.18}, "measured": ["Measured at an unlisted temperature: a = 11.328 Å (Transactions of the Metallurgical Society of AIME 227, 674, 1963; COD 1527849). The relaxed volume is 2.6% larger. In the measured cell, the relaxed fractional coordinates put every atom within 0.07 Å of its measured place."], "notes_on_the_results": {"notes": ["Relaxed Ti₄Ni₂O: space group Fd-3m, 28 atoms in the primitive cell, 13.32 Å³ per atom, 5.78 g/cm³", "Neighbours: Ti1 has 6 Ni at 2.50 Å and 6 Ti at 2.99 Å [icosahedron]. Ti2 has 2 O at 2.12 Å (144° apart), 4 Ni (2 at 2.65 and 2 at 2.99 Å) and 10 Ti (4 at 2.95, 2 at 2.99 and 4 at 3.06 Å). Ni has 9 Ti (3 at 2.50, 3 at 2.65 and 3 at 2.99 Å) and 3 Ni at 2.80 Å. O has 6 Ti at 2.12 Å [OTi₆ octahedron].", "Formation energy: −0.999 eV per atom, from hcp Ti (space group P6_3/mmc), ferromagnetic fcc Ni (space group Fm-3m) and O₂ molecules.", "Magnetism: undecided, since the lowest states are too close to rank with confidence. One has a net moment of 0.5 μB per formula unit, and the results here are for another, which is antiferromagnetic, with no net moment. Spins are parallel out to 2.95 Å, and opposed in all of the Ni–Ti2 pairs at 2.99 Å and in all of the Ti2–Ti2 pairs at 3.06 Å. The pairs that O bridges at over 140° are Ti–O–Ti at 4.25 Å (180°), all opposed. The moments within atomic spheres, whose radii are about 0.4 of each atom's shortest bond and so grow with it, are Ti2 ±0.18, Ni ±0.09 μB. DFT often gives a metal weak moments that the real one lacks, so these may not be real.", "This is the lowest state found from 21 collinear starts. On the structure relaxed from parallel spins, rougher runs with fewer k-points give the states these energies in meV per magnetic atom, by the share of Ti2–Ti2 pairs that are opposed: this order (all at 3.06 Å, none at 4.17 Å and all at 4.25 Å), −1.8; half at 3.06 Å, none at 4.17 Å and half at 4.25 Å, −0.7; parallel, 0; all at 4.17 Å and all at 4.25 Å (0.2 μB on only 1/3 of the Ti), +1.5. With the full k-points, and relaxed only where that promised a gain, this state lies 1.7 meV per magnetic atom below parallel spins. This order promised next to none, so its structure is the one to which the parallel start relaxed. The list leaves out the state without moments, which lies at +2.4. The atoms that count as magnetic here are 3/4 of the Ti and all of the Ni.", "Band gap (RPBE): none, so it is a metal. The density of states at the Fermi level, averaged over about 0.1 eV, is 0.99 per eV per atom."]}, "run_times": {"this_calculation": ["RPBE single point, 5 runs (28 atoms): from 20 s (5×5×5 k-mesh, light settings) to 67 s (5×5×5 k-mesh, spin-polarised, light settings) on 4 vCPUs (Intel Xeon), summing to 3.1 min.", "RPBE single point, 20 runs (spin-polarised): from 11 s (28 atoms, 6×6×6 k-mesh) to 2.7 min (56 atoms, 108 k-points) on 16 vCPUs, summing to 20 min.", "RPBE relaxation (28 atoms, 5×5×5 k-mesh, spin-polarised, 6 steps): 42 s on 16 vCPUs (Intel Xeon).", "RPBE single point (28 atoms, 5×5×5 k-mesh, spin-polarised, light settings): 55 s on 16 vCPUs (AMD EPYC).", "RPBE single point with band energies (28 atoms, 6×6×6 k-mesh, bands at 29 k-points, spin-polarised): 46 s on 16 vCPUs (AMD EPYC).", "Together these used 6.2 vCPU-hours."]}}